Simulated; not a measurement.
{"material": "amorphous SiO₂/largely crystalline HfO₂ with an oxide layer of 50% Dy and 50% La, at 3.6×10¹⁴ cations/cm²", "family": "thinner and thicker dipole layers between amorphous silica and largely crystalline hafnia", "design": {"dopant": "La", "codopant": "Dy", "share": 50, "cations": 4}, "added_cations_1e14_per_cm2": {"Dy": 1.81, "La": 1.81}, "method": "Learned potentials made this structure. NEP89 quenched the two films, and PET-MAD relaxed them, and then, with every mass set to 25 u, melted the middle of the stack at 5000 K, held it at 3200 K for 4.5 ps, cooled it to 1400 K in 9 ps and then to 100 K, and relaxed it. r²SCAN in our DFT code at 500 eV (PAW, Γ point, dipole correction) then relaxed it for up to 12 steps, towards 0.12 eV/Å. Atoms tagged 0 stayed where the potentials put them, and those tagged 2 moved as one body. The undoped stacks' and crystalline oxides' values were calculated beforehand in our DFT code, with the same PAW files. A threshold shift is the vacuum step of a blank, which is the same stack with a layer of HfO₂, less this stack's. The learned potential is poor for open 4f shells, so it melted Y in place of Dy, and only the DFT relaxation tells the two apart. There Dy is trivalent, with its 4f electrons held in the core, so their levels are left out of the gap. The blank's layer has as many cations as this one. What HSE06 adds to the blank is taken from a blank with eight. No cell was tested for whether bonds still join the silica to the hafnia.", "check_against_measurements": "At this dose the method failed its check. With La, Al and Y, mean shifts from the blank were 0.165 V off, where predicting no shift gives 0.166, though the three came out in the measured order. From the stack with no layer, which wasn't the check's zero, they were 0.05 V off. The measured values were interpolated or scaled from other doses, and the other elements and quantities are unchecked at this one. Measured with Dy alone, in other stacks: about −0.25 V from a 1 nm cap, of which an unknown share reached the interface (Van Elshocht et al., Journal of Vacuum Science and Technology B 27, 209, 2009). Measured with La alone, in other stacks: −55 mV for each 10¹⁴/cm² (Suarez-Segovia et al., IEEE Electron Device Letters), and −0.35 V from a cap of unknown dose (Sato et al., VLSI Symposium 2008).", "limits": "There is no silicon channel, gate metal or fixed charge, and the layer was put at the interface by hand. The potentials have no explicit long-range electrostatics. PET-MAD's energies favour large dipoles more than r²SCAN's do, so it probably exaggerates differences between layers. The slab's free faces can set its gap. The melt's height is fixed by an assumed volume for each oxide, which the added thickness mostly repeats.", "note": "This is one small glass. Its step scatters from glass to glass by 0.6 to 1.2 V, depending on the layer, so only the mean of many is a prediction. A state's shares are as our DFT code divides it among the atoms, and another division would give other shares.", "caution": "Some of these results are doubtful; see the notes after them.", "zero_of_the_shifts": "The blank only adds HfO₂ to HfO₂, which should shift nothing, yet its vacuum step lies 0.21 ± 0.05 V from that of the stack with no layer, for an unknown cause. So the zero of these shifts is unsure by about that much, and those from the blank were mostly more negative than the measured ones.", "threshold_shift_of_all_cells_V": {"mean": -0.312, "standard_error": 0.072, "cells": 128, "mean_from_the_stack_with_no_layer": -0.099}, "r2SCAN": {"vacuum_step_hafnia_less_silica_eV": -2.322, "slab_gap_eV": 1.713, "highest_filled_state_shares": {"Si": 0.07, "O": 0.93, "Hf": 0.0, "Dy": 0.0, "La": 0.0}, "lowest_empty_state_shares": {"Si": 0.0, "O": 0.4, "Hf": 0.6, "Dy": 0.0, "La": 0.0}, "threshold_shift_V": 0.777, "largest_force_left_eV_per_angstrom": 0.061, "dopants": {"Dy": {"effective_coordination_number": 5.21, "oxygen_bond_angstrom": 2.24, "share_of_its_oxygens_on_Si": 0.25, "share_of_its_oxygens_on_Hf": 0.67}, "La": {"effective_coordination_number": 5.82, "oxygen_bond_angstrom": 2.49, "share_of_its_oxygens_on_Si": 0.33, "share_of_its_oxygens_on_Hf": 0.67}}, "Si_O_Si_bridges": 45, "oxygens_on_one_Si": 6, "O_O_bonds": 0}, "structure_from_the_learned_potentials": {"cell_angstrom": [10.5, 10.5, 28.0], "elements": "Si O Si Si Si O O O O Si O O Si O O O O O Si O O Si O O Si Si O Si O Si O O O O Si O O Si O Si O O O Si Si O Si Si Si O Si O O O Si O O O O O O O O Si O O O O O Si O O O Hf Hf Hf Hf Hf Hf O Hf O Hf O O O O O Hf Hf O O O O Hf O O O Hf O O O O O Hf O O O O Hf Hf Hf Hf O O O O O O O O Hf O Hf O O O Hf O O O O Hf O O O O Hf O Hf O O Hf O O O Dy O Dy O O O La La", "tags": "1111011000111011111000110010011000100100011110010011110001100100001101111212212111112121222112222111121212112122121122111121122111221122222212221111111111", "positions_angstrom": [[8.918, 8.666, 11.82], [9.39, 10.202, 11.927], [6.09, 7.825, 11.65], [2.352, 7.386, 9.476], [8.864, 7.868, 6.318], [10.087, 2.179, 11.889], [1.755, 6.155, 10.408], [5.533, 2.681, 6.655], [7.373, 4.471, 6.015], [2.384, 2.802, 8.87], [9.94, 7.789, 12.651], [9.305, 4.02, 10.289], [5.315, 5.008, 11.613], [10.433, 10.126, 8.546], [4.573, 10.156, 10.486], [8.812, 1.215, 9.785], [8.958, 8.229, 10.251], [3.268, 1.752, 9.68], [7.834, 7.492, 9.353], [9.747, 3.645, 5.366], [7.304, 3.575, 8.459], [9.928, 2.061, 5.746], [6.135, 6.268, 12.223], [6.994, 3.515, 16.882], [4.35, 5.27, 8.775], [6.373, 3.944, 7.165], [2.549, 8.621, 10.448], [0.784, 9.171, 7.534], [3.167, 4.187, 8.656], [2.127, 5.444, 11.812], [1.129, 4.124, 11.873], [6.188, 0.344, 5.636], [8.029, 0.079, 7.482], [1.421, 7.861, 8.219], [0.13, 3.34, 10.864], [2.064, 2.247, 7.407], [4.922, 0.519, 7.989], [6.102, 2.207, 11.731], [10.311, 8.581, 6.397], [8.949, 4.845, 6.148], [3.718, 6.763, 8.854], [1.802, 6.184, 13.187], [5.127, 4.09, 14.233], [8.503, 4.543, 8.998], [4.65, 0.924, 9.546], [1.906, 10.106, 6.85], [2.13, 1.106, 6.274], [8.906, 1.119, 11.405], [5.07, 1.144, 6.489], [5.334, 5.141, 7.506], [4.375, 2.606, 14.101], [4.618, 8.27, 12.084], [5.796, 1.889, 10.173], [7.878, 5.904, 9.536], [7.746, 10.481, 5.876], [3.649, 1.097, 5.69], [9.071, 6.394, 5.642], [5.288, 5.02, 10.024], [6.351, 3.806, 11.936], [9.815, 1.931, 7.375], [0.899, 1.515, 5.275], [5.065, 1.817, 15.322], [9.45, 4.824, 7.705], [9.256, 0.728, 8.314], [8.181, 7.773, 7.802], [7.981, 8.925, 5.436], [3.712, 5.008, 12.004], [7.512, 1.509, 12.098], [8.751, 1.072, 5.159], [3.526, 9.407, 11.523], [6.398, 7.89, 10.028], [0.97, 2.894, 9.598], [3.48, 1.166, 17.223], [7.076, 9.126, 22.412], [1.932, 2.509, 17.334], [8.826, 6.542, 21.313], [5.323, 1.29, 21.311], [3.661, 4.998, 18.697], [5.323, 6.54, 21.314], [2.787, 2.96, 14.224], [7.107, 4.75, 18.674], [5.071, 9.244, 18.293], [8.673, 2.18, 16.957], [8.853, 7.227, 15.32], [1.822, 10.421, 22.782], [0.933, 3.688, 16.18], [0.078, 5.133, 20.834], [1.768, 6.31, 19.216], [0.075, 9.129, 22.413], [1.823, 6.54, 21.318], [0.071, 10.383, 20.829], [2.08, 9.2, 18.341], [1.799, 1.121, 19.219], [3.572, 10.378, 20.827], [0.075, 3.876, 22.415], [7.075, 2.403, 21.023], [1.822, 2.727, 22.838], [5.345, 3.753, 18.854], [8.851, 7.287, 17.28], [5.406, 6.562, 15.224], [8.828, 6.19, 19.199], [8.826, 7.978, 22.84], [7.46, 8.632, 17.741], [5.323, 10.419, 22.784], [6.908, 10.262, 18.692], [0.075, 7.659, 21.023], [9.024, 2.469, 15.124], [0.143, 1.279, 17.208], [8.822, 10.419, 22.788], [1.583, 7.46, 17.452], [8.825, 1.291, 21.312], [3.575, 9.126, 22.411], [0.196, 10.404, 18.666], [1.824, 7.98, 22.841], [5.341, 1.126, 19.162], [8.988, 3.626, 18.484], [7.076, 10.376, 20.827], [3.573, 7.652, 21.026], [5.377, 6.25, 19.136], [10.259, 8.676, 17.755], [3.436, 6.494, 17.273], [5.301, 2.325, 17.209], [0.074, 2.411, 21.02], [3.575, 10.43, 18.75], [1.826, 3.79, 18.866], [7.075, 7.653, 21.024], [8.821, 5.169, 22.784], [0.01, 6.798, 14.213], [8.813, 0.672, 19.085], [0.054, 6.073, 17.245], [5.324, 2.727, 22.837], [3.57, 5.126, 20.831], [0.076, 4.863, 18.792], [7.026, 0.973, 17.125], [7.072, 5.127, 20.829], [3.573, 2.404, 21.024], [5.322, 5.168, 22.787], [3.573, 3.875, 22.414], [8.826, 2.727, 22.84], [1.821, 1.292, 21.309], [1.526, 7.373, 15.492], [5.324, 7.978, 22.838], [7.074, 3.875, 22.412], [1.824, 5.17, 22.794], [3.668, 3.765, 17.003], [9.775, 5.001, 13.992], [0.37, 3.153, 14.16], [7.235, 5.997, 17.124], [5.526, 7.423, 17.199], [7.37, 8.541, 12.352], [2.737, 10.196, 12.599], [4.868, 1.878, 12.708], [7.172, 5.145, 14.744], [3.4, 5.495, 14.961]]}, "structure_after_r2SCAN": {"cell_angstrom": [10.5, 10.5, 28.0], "elements": "Si O Si Si Si O O O O Si O O Si O O O O O Si O O Si O O Si Si O Si O Si O O O O Si O O Si O Si O O O Si Si O Si Si Si O Si O O O Si O O O O O O O O Si O O O O O Si O O O Hf Hf Hf Hf Hf Hf O Hf O Hf O O O O O Hf Hf O O O O Hf O O O Hf O O O O O Hf O O O O Hf Hf Hf Hf O O O O O O O O Hf O Hf O O O Hf O O O O Hf O O O O Hf O Hf O O Hf O O O Dy O Dy O O O La La", "tags": "1111011000111011111000110010011000100100011110010011110001100100001101111212212111112121222112222111121212112122121122111121122111221122222212221111111111", "positions_angstrom": [[8.907, 8.661, 11.838], [9.399, 10.194, 11.934], [6.083, 7.84, 11.63], [2.369, 7.414, 9.479], [8.864, 7.868, 6.318], [10.082, 2.19, 11.902], [1.794, 6.196, 10.461], [5.533, 2.681, 6.655], [7.373, 4.471, 6.015], [2.384, 2.802, 8.87], [9.872, 7.77, 12.732], [9.321, 4.042, 10.296], [5.342, 5.012, 11.616], [10.433, 10.126, 8.546], [4.599, 10.179, 10.515], [8.82, 1.217, 9.791], [8.968, 8.196, 10.279], [3.269, 1.751, 9.679], [7.841, 7.488, 9.353], [9.747, 3.645, 5.366], [7.304, 3.575, 8.459], [9.928, 2.061, 5.746], [6.159, 6.279, 12.209], [7.093, 3.394, 16.937], [4.35, 5.27, 8.775], [6.373, 3.944, 7.165], [2.571, 8.669, 10.418], [0.784, 9.171, 7.534], [3.167, 4.187, 8.656], [2.158, 5.443, 11.84], [1.141, 4.134, 11.887], [6.188, 0.344, 5.636], [8.029, 0.079, 7.482], [1.421, 7.861, 8.219], [0.137, 3.347, 10.877], [2.064, 2.247, 7.407], [4.922, 0.519, 7.989], [6.112, 2.208, 11.723], [10.311, 8.581, 6.397], [8.949, 4.845, 6.148], [3.718, 6.763, 8.854], [1.825, 6.157, 13.233], [5.216, 4.06, 14.265], [8.504, 4.544, 8.997], [4.654, 0.926, 9.548], [1.906, 10.106, 6.85], [2.13, 1.106, 6.274], [8.916, 1.114, 11.408], [5.07, 1.144, 6.489], [5.334, 5.141, 7.506], [4.433, 2.596, 14.13], [4.604, 8.251, 12.054], [5.795, 1.909, 10.167], [7.87, 5.9, 9.538], [7.746, 10.481, 5.876], [3.649, 1.097, 5.69], [9.071, 6.394, 5.642], [5.275, 5.012, 10.032], [6.37, 3.804, 11.933], [9.815, 1.931, 7.375], [0.899, 1.515, 5.275], [5.099, 1.783, 15.354], [9.45, 4.824, 7.705], [9.256, 0.728, 8.314], [8.181, 7.773, 7.802], [7.981, 8.925, 5.436], [3.74, 5.004, 12.049], [7.516, 1.495, 12.093], [8.751, 1.072, 5.159], [3.522, 9.436, 11.545], [6.404, 7.902, 10.013], [0.979, 2.898, 9.618], [3.584, 1.04, 17.302], [7.169, 8.948, 22.503], [2.014, 2.377, 17.388], [8.919, 6.364, 21.404], [5.417, 1.112, 21.402], [3.741, 4.859, 18.762], [5.417, 6.361, 21.406], [2.854, 2.997, 14.272], [7.198, 4.604, 18.746], [5.17, 9.134, 18.378], [8.771, 2.067, 16.986], [8.936, 7.153, 15.433], [1.916, 10.243, 22.873], [0.942, 3.525, 16.276], [0.172, 4.955, 20.925], [1.866, 6.16, 19.302], [0.168, 8.95, 22.504], [1.917, 6.362, 21.409], [0.165, 10.204, 20.92], [2.18, 9.085, 18.382], [1.892, 0.978, 19.309], [3.666, 10.2, 20.918], [0.168, 3.698, 22.506], [7.169, 2.225, 21.114], [1.916, 2.549, 22.93], [5.433, 3.612, 18.906], [8.943, 7.158, 17.389], [5.51, 6.522, 15.3], [8.913, 6.031, 19.293], [8.919, 7.799, 22.931], [7.558, 8.493, 17.889], [5.417, 10.24, 22.875], [7.007, 10.153, 18.774], [0.169, 7.481, 21.114], [9.114, 2.376, 15.16], [0.214, 1.126, 17.293], [8.916, 10.241, 22.879], [1.672, 7.333, 17.538], [8.919, 1.113, 21.404], [3.668, 8.948, 22.502], [0.287, 10.271, 18.755], [1.918, 7.802, 22.933], [5.434, 0.995, 19.259], [9.077, 3.486, 18.547], [7.17, 10.198, 20.918], [3.667, 7.474, 21.117], [5.465, 6.098, 19.22], [10.351, 8.527, 17.89], [3.524, 6.369, 17.342], [5.388, 2.205, 17.245], [0.168, 2.232, 21.111], [3.67, 10.308, 18.832], [1.901, 3.636, 18.932], [7.169, 7.475, 21.115], [8.915, 4.99, 22.876], [0.061, 6.783, 14.253], [8.905, 0.538, 19.201], [0.144, 5.94, 17.345], [5.418, 2.548, 22.928], [3.664, 4.948, 20.922], [0.162, 4.715, 18.875], [7.123, 0.854, 17.195], [7.166, 4.949, 20.92], [3.667, 2.225, 21.115], [5.416, 4.99, 22.878], [3.667, 3.697, 22.506], [8.92, 2.549, 22.932], [1.915, 1.114, 21.4], [1.56, 7.285, 15.583], [5.418, 7.8, 22.929], [7.168, 3.696, 22.504], [1.918, 4.992, 22.885], [3.732, 3.648, 17.075], [9.831, 4.972, 14.076], [0.435, 3.126, 14.196], [7.324, 5.872, 17.207], [5.623, 7.31, 17.305], [7.348, 8.575, 12.341], [2.76, 10.186, 12.645], [4.899, 1.88, 12.728], [7.268, 5.108, 14.798], [3.491, 5.484, 14.975]]}, "notes_on_the_results": {"known_limit": "Where our DFT code holds a lanthanide's 4f shell in the core, it uses pslibrary's PAW files with an added f projector. That projector was set by agreement with VASP, so a repeat in VASP isn't wholly independent. "}, "run_times": ["melt and quench of 2 cells with the learned potential PET-MAD, 64 runs (154 atoms): 1,974 to 5,751 s each on 4 vCPUs (AMD EPYC, Intel Xeon).", "r²SCAN relaxation in our DFT code, 128 runs (154 atoms): 101 to 719 s each on 16 vCPUs (AMD EPYC, Intel Xeon).", "HSE06 single point in our DFT code, 4 runs (154 atoms): 476 to 935 s each on 16 vCPUs (AMD EPYC, Intel Xeon)."]}